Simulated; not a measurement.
{"formula": "Sc6GeSe2S3", "space_group": "C2/m", "property": "electric field gradients and quadrupole couplings", "method": {"name": "r²SCAN", "program": "dft", "known_error": "In our tests on 74 crystals, 83 quadrupole couplings of various elements lay typically 10% from the measured ones, and within 25% four times in five, though small ones can be far off."}, "notes": ["The gradients are for atoms at rest. Vzz is the tensor's principal value of largest size. A coupling is the size of eQVzz/h, for the isotope's tabulated quadrupole moment Q (Stone, IAEA, INDC(NDS)-0833, 2021). A site's number counts its element's sites in the structure's order."], "caution": "Some of these results are doubtful; see the notes after them.", "structure": {"cell": {"a": 6.552, "b": 11.351, "c": 6.547, "beta": 109.47}, "sites": [["Sc", "4i", 0.2336, 0, 0.7381], ["Sc", "8j", 0.2475, 0.1602, 0.2627], ["Ge", "2a", 0, 0, 0], ["Se", "4g", 0, 0.3334, 0], ["S", "2d", 0, 0.5, 0.5], ["S", "4h", 0, 0.1701, 0.5]], "relaxed_in": "r²SCAN", "starting_structure": "a calculated one from the Alexandria database"}, "values": {"sites": {"Sc1": {"Vzz_1e21_V_per_m2": -1.94, "asymmetry": 0.09, "Vzz_axis": "along its bonds to Ge and S", "isotope": "45Sc", "quadrupole_coupling_size_MHz": 10.3, "highest_NQR_line_MHz": 2.21}, "Sc2": {"Vzz_1e21_V_per_m2": -1.87, "asymmetry": 0.05, "Vzz_axis": "along its bonds to Ge and S", "isotope": "45Sc", "quadrupole_coupling_size_MHz": 9.93, "highest_NQR_line_MHz": 2.13}, "Ge": {"Vzz_1e21_V_per_m2": -0.86, "asymmetry": 0.62, "isotope": "73Ge", "quadrupole_coupling_size_MHz": 4.08, "highest_NQR_line_MHz": 0.659}, "Se": {"Vzz_1e21_V_per_m2": 1.56, "asymmetry": 0.09}, "S1": {"Vzz_1e21_V_per_m2": 1.63, "asymmetry": 0.67, "isotope": "33S", "quadrupole_coupling_size_MHz": 2.73, "highest_NQR_line_MHz": 1.46}, "S2": {"Vzz_1e21_V_per_m2": -1.27, "asymmetry": 0.42, "isotope": "33S", "quadrupole_coupling_size_MHz": 2.12, "highest_NQR_line_MHz": 1.09}}}, "ground_state": {"method": "r²SCAN", "program": "dft", "energy_above_hull_meV_per_atom": 22, "magnetic_order": "none"}, "notes_on_the_results": {"notes": ["At Ge, Se, S1 and S2, a coarser mesh of k-points may change the gradient by up to a quarter, or by 0.04 × 10²¹ V/m² where it is small."]}, "run_times": {"this_property": ["r²SCAN single point with electric field gradients, 2 runs (12 atoms): 14 s (448 k-points) and 21 s (840 k-points) on 16 vCPUs (AMD EPYC)."]}}